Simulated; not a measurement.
{"formula": "ScCo6As4", "space_group": "P-6m2", "property": "Bader charges", "method": {"name": "r²SCAN, with Bader's analysis of the density", "program": "our DFT code", "known_error": "In our tests on over 100 crystals, our DFT code's and VASP's mean charges of an element differed by 0.01 e in the median, and by about 0.3 e at most, in perchlorates, where our DFT code's match a calculation with all the electrons."}, "notes": ["Sites are numbered by element in the order of the structure's list, and are given only where an element's atoms differ by 0.05 e or more.", "A Bader charge is not an oxidation state: in a salt it's usually smaller, and in an alloy it also counts how the atoms share the space.", "Our own script averages the atoms' charges, and gives any maximum of the density on a bond between two like atoms of a non-metal or metalloid to those atoms.", "Electrons between the atoms, as in an electride, count as an atom's unless the density has a maximum there.", "The remaining notes are on the crystal's structure and ground state.", "r²SCAN puts the magnetic metals Cr, Fe and Co too low in energy beside many of their compounds, so one that has been made can seem unstable, most of all where that element is among its competing phases.", "A non-collinear magnetic order, of which none was calculated, may be lower.", "r²SCAN can give a metal moments that are too large, or that the real one lacks, and can choose the wrong order."], "caution": "The crystal's structure or ground state is in some doubt; see the notes after the results.", "values": {"mean_charges_e": {"Sc": 1.62, "Co": 0.1, "As": -0.56}, "charges_of_unlike_sites_e": {"Co1": 0.2, "Co2": 0.0, "As1": -0.46, "As2": -0.59}, "mean_basin_volumes_Å3": {"Sc": 10.6, "Co": 11.2, "As": 16.1}}, "structure": {"cell": {"a": 6.761, "c": 3.585}, "sites": [["Sc", "1a", 0, 0, 0], ["Co", "3j", 0.5345, 0.4655, 0], ["Co", "3k", 0.2015, 0.7985, 0.5], ["As", "1c", "1/3", "2/3", 0], ["As", "3k", 0.8154, 0.1846, 0.5]], "relaxed_in": "r²SCAN", "starting_structure": "a calculated one, made by putting other elements into a structure from the Materials Project or the Crystallography Open Database and relaxing it with the learned potential PET-OMat"}, "ground_state": {"method": "r²SCAN", "program": "our DFT code", "energy_above_hull_meV_per_atom": 58, "magnetic_order": "antiferromagnetic"}, "notes_on_the_results": {"notes": ["The remaining notes are on the crystal's structure and ground state.", "In its magnetic order, a distortion shifts atoms by up to 0.02 Å, which is averaged out in the structure that is given."]}, "run_times": {"this_property": ["Our DFT code, r²SCAN single point with Bader charges (22 atoms, 448 k-points, spin-polarised): 3.4 min on 16 vCPUs (AMD EPYC)."]}}